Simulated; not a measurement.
{"formula": "Sb2S3", "space_group": "C2/m", "property": "point defect", "of": {"defect": "P on S's site", "site": ["S", "4i", 0.1509, 0, 0.1715]}, "method": {"name": "r²SCAN+rVV10 supercell at one k-point, searched from several starting structures in PBEsol, corrected for its size, and set against HSE06's band edges", "program": "VASP 6.6.1, with our DFT code for the band edges and the permittivity, and pydefect 0.10.1 for the correction", "known_error": "Twenty-four acceptors' levels were 0.26 eV from measured ones on average, and mostly too deep; formation energies were 0.5 eV off for Schottky and Frenkel pairs, nearly all in halides, and a like calculation of neutral oxygen vacancies was 0.8 eV off."}, "notes": ["Only the nearest neighbours are listed, so longer bonds may be left out.", "The remaining notes are on the crystal's structure and ground state.", "The gap in r²SCAN+rVV10 is typically 20 to 30% too narrow, by our tests."], "caution": "The crystal's structure or ground state is in some doubt; see the notes after the results.", "structure": {"cell": {"a": 14.374, "b": 3.793, "c": 9.482, "beta": 97.82}, "sites": [["Sb", "4i", 0.0068, 0, 0.2928], ["Sb", "4i", 0.2461, 0, 0.6832], ["S", "4i", 0.1509, 0, 0.1715], ["S", "4i", 0.3533, 0, 0.5034], ["S", "4i", 0.4301, 0, 0.1468]], "relaxed_in": "r²SCAN+rVV10", "starting_structure": "a guess, made by putting other elements into another crystal's structure, and relaxing or resizing it with learned potentials"}, "values": {"host_band_gap_eV": 1.76, "stable_charges": [1, -1], "transition_levels": [{"charges": "+1/-1", "above_valence_band_eV": 0.41, "below_conduction_band_eV": 1.35}], "formation_energy_with_fermi_level_at_valence_band_top_eV": {"+1": 0.79, "0": 1.51, "-1": 1.61}, "formation_energy_with_fermi_level_in_mid_gap_eV": 0.73, "growth_for_these_energies": {"favours_the_defect": "most", "chemical_potentials_from_elements_at_0_K_eV": {"P": -0.12, "S": -0.44}, "in_equilibrium_with": ["solid SbS (structure by analogy)", "solid SbPS₄ from the Materials Project"]}}, "ground_state": {"method": "r²SCAN+rVV10", "program": "our DFT code", "energy_above_hull_meV_per_atom": 41, "magnetic_order": "none"}, "notes_on_the_results": {"notes": ["Charges from +1 to −1 were calculated, in a supercell of 50 atoms whose images lie 9.5 Å apart. There, at one mean-value k-point, away from Γ, VASP relaxed twelve defect structures with PBEsol, and then, with r²SCAN+rVV10, the best at each charge that the defect held. A relaxation stops, often at its first step in the second functional, once it is predicted to gain under 4 meV more in the first or 8 meV in the second, and that gain is counted. One that runs out of steps may have up to 50 meV left. The size correction (after Kumagai and Oba) uses a static permittivity of 7 to 92 by axis. Of three sites it is on the one that is lowest at a charge of −1, by 0.09 and 0.42 eV in PBEsol. Its other charges were started only there, and on another site its levels may differ.", "Aligned by the mean electrostatic potential, HSE06's valence-band top lies 0.26 eV below r²SCAN+rVV10's, and its conduction-band bottom 0.16 eV above r²SCAN+rVV10's, whose gap is 1.34 eV with the supercell's settings. These values leave out spin–orbit coupling, which narrows the ground state's gap by 0.04 eV. Unless it is said below, a deep level stays put while those edges move, so its depth changes by that edge's shift.", "The level (+1/−1) takes more than one electron at once (negative U), and there the charge 0 lies 0.31 eV higher.", "At a charge of −1, it has 3 Sb at 2.54 to 2.57 Å, where S had 3 Sb at 2.50 to 2.67 Å. At a charge of +1, it has 1 S at 2.17 Å and 3 Sb at 2.56 to 2.73 Å, where S had 3 Sb at 2.50 to 2.67 Å, and lies 0.7 Å off the site, and one S atom has moved 0.8 Å towards the defect's site.", "With the Fermi level less than 0.15 eV below the conduction-band bottom its energy is below zero, so it would form until it had pushed the Fermi level back.", "The remaining notes are on the crystal's structure and ground state.", "Started from a learned potential's guess instead, DFT relaxes the crystal into another form, with space group C2/m and 24.91 Å³ per atom, which is 13 meV per atom lower.", "The crystal lies 41 meV per atom above another structure of this formula, one from the Materials Project in space group Pnma."]}, "run_times": {"this_property": ["Our DFT code, r²SCAN single point, 2 runs (10 atoms): 8 s (40 k-points) and 14 s (144 k-points) on 4 vCPUs (AMD EPYC).", "Our DFT code, r²SCAN single point with band energies (10 atoms, 40 k-points, bands at 98 k-points): 8 s on 16 vCPUs (AMD EPYC).", "Our DFT code, r²SCAN single point with band energies, 4 runs (10 atoms): from 8 s (40 k-points, bands at 10 k-points) to 21 s (80 k-points, bands at 4 k-points) on 4 vCPUs (AMD EPYC), summing to 55 s.", "Our DFT code, HSE06 single point with band energies (10 atoms, 60 k-points, bands at 6 k-points): 2.8 min on 16 vCPUs (AMD EPYC).", "Our DFT code, r²SCAN DFPT Γ-point phonons, permittivity and Born charges with their ground state (10 atoms, 108 k-points, further k-points of its own for the field's response): 50 s on 16 vCPUs (AMD EPYC).", "Our DFT code, r²SCAN DFPT Γ-point phonons with their ground state (10 atoms, 432 k-points): 79 s on 16 vCPUs (AMD EPYC).", "pydefect, finite-size charge corrections, 12 runs: 3 to 4 s each on 4 vCPUs (AMD EPYC), summing to 43 s.", "Its runs, timed or not, include those on the perfect crystal, and any on an element, but not those behind its hull of competing phases."]}}